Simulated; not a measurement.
{"formula": "CdSnAsP", "space_group": "I2_12_12_1", "property": "self-trapping of a carrier as a small polaron", "of": {"carrier": "hole"}, "method": {"name": "r²SCAN+rVV10 supercell at one k-point, searched from several distortions in PBEsol, with the carrier's self-interaction avoided by taking its energy from an orbital of the distorted, neutral cell and its forces from a run with a twentieth of it", "program": "VASP 6.6.1, with our DFT code for the permittivities", "known_error": "In 34 cases in oxides and halides, of which only three were free holes, it agreed with measurement on whether a carrier traps itself."}, "notes": ["A starting distortion around a single atom was calculated for As and P, and for no other element.", "The values leave out spin–orbit coupling."], "caution": "Some of these results are doubtful; see the notes after them.", "values": {"trapping_energy_eV": 0.0}, "structure": {"cell": {"a": 5.967, "b": 6.04, "c": 11.78}, "sites": [["Cd", "4c", 0, 0.25, 0.1157], ["Sn", "4c", 0, 0.25, 0.6237], ["As", "4a", 0.2479, 0, 0.25], ["P", "4b", 0.25, 0.5122, 0]], "relaxed_in": "r²SCAN+rVV10", "starting_structure": "a calculated one, made by putting other elements into a structure from the Materials Project or the Crystallography Open Database and relaxing it with the learned potential PET-OMat"}, "ground_state": {"method": "r²SCAN+rVV10", "program": "our DFT code", "energy_above_hull_meV_per_atom": 4, "magnetic_order": "none"}, "notes_on_the_results": {"notes": ["The supercell has 48 atoms, and its images lie 11.2 Å apart. In that cell, at one mean-value k-point, away from Γ, VASP relaxed two starting distortions with PBEsol, in which none bound the hole, and then the likeliest of them with r²SCAN+rVV10. In r²SCAN+rVV10, at that k-point, the undistorted cell's highest filled orbital is 39% on As, 35% on P, 13% on Sn and 13% on Cd, counting only what lies within spheres about the atoms.", "No self-trapped hole was found. From the likeliest starting structure it spread too far to count as localised in both functionals, even when the forces that it exerts on the atoms were artificially increased. So the trapping energy is given as 0. A large polaron, wider than the cell, isn't ruled out.", "Another form of this crystal is 2 meV per atom lower, so this one may be unstable to a distortion that this supercell can't hold.", "The remaining notes are on the crystal's structure and ground state.", "In r²SCAN+rVV10, a gap as narrow as this crystal's is often half the real one, or less."]}, "run_times": {"this_property": ["Our DFT code, r²SCAN single point, 2 runs (8 atoms): 11 s (48 k-points) and 15 s (200 k-points) on 4 vCPUs (AMD EPYC).", "Our DFT code, r²SCAN single point with band energies (8 atoms, 135 k-points, bands at 115 k-points): 12 s on 16 vCPUs (AMD EPYC).", "Our DFT code, r²SCAN single point with band energies (8 atoms, 135 k-points, bands at 4 k-points): 16 s on 4 vCPUs (AMD EPYC).", "Our DFT code, r²SCAN DFPT permittivity and Born charges with their ground state (8 atoms, 48 k-points): 4.8 min on 4 vCPUs (AMD EPYC).", "Our DFT code, r²SCAN DFPT Γ-point phonons with their ground state (8 atoms, 48 k-points): 12 min on 16 vCPUs (AMD EPYC)."]}}